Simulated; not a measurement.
{"material": "LaSn₃ on AlSb(001)", "family": "metallic compounds on III–V and II–VI semiconductors", "design": {"semiconductor": "AlSb", "face": "(001)", "contact": "LaSn3"}, "name": "LaSn₃ on AlSb(001)", "semiconductor": "AlSb", "semiconductor_face": "(001)", "contact": "LaSn3", "contact_structure": "relaxed from COD 5910073", "contact_space_group": "Pm-3m", "spin": "none, so any magnetic order is left out", "terminating_element": null, "segregated_element": null, "method": "Periodic cells of alternating semiconductor and contact, each with two interfaces and its own orientation of the contact, which takes the strain. The learned potential PET-MAD chose each cell's endings and arrangement. Our DFT code then relaxed all but the semiconductor's middle in r²SCAN (PAW, 480 eV). A barrier joins r²SCAN's Fermi level to the bulk's HSE06 band edges through the electrostatic potential in that middle, with spin–orbit coupling in the valence edge. It and the interface energy are means of the cell's two interfaces. The interface energy is against the bulk semiconductor and the strained contact, whose strain energy is the learned potential's, at the chemical potentials given, which are in the middle of any range that is left free, and against the pure element for any added atoms. That with no reservoir has each cell at the potentials that favour it least, of those that the two crystals allow. A relaxation has settled once its forces are under 0.12 eV/Å and the next step promises under 0.03 eV, or once they are under 0.35 eV/Å and two steps have gained under 0.03 eV.", "check_against_measurements": {"summary": "This method failed its comparison with measurements on such contacts. Against 47 published barriers of cleanly laid contacts on III–V crystals, nearly all pure metals and two on an antimony-covered face, it was 0.30 eV off (root mean square), and 0.19 eV too low on average. The difference between two contacts on one crystal was 0.22 eV off, which is worse than the 0.17 eV of predicting none, though the difference between two semiconductors under one metal did beat that. These compounds, the ordered alloys and interface energies are unchecked. So these values are this method's, and aren't known to be a real contact's.", "properties": {}}, "notes": ["every interface is clean and at 0 K; the search lets the outer 3 to 4 Å of each crystal mix, which for a reactive metal can take up most or all of the contact, as that may be only 11 Å thick", "the search is short and can miss the lowest arrangement, and the barriers have no image lowering or band bending", "the k-mesh is shifted to leave out the zone's centre, so states at a band's very edge aren't sampled; a negative barrier means that the Fermi level lies in the band, and its size is rough", "VASP supplied the band edges' small steps from the k-mesh to the true extrema, and the spin–orbit shift"], "caution": "Some of these results are doubtful; see the notes after them.", "electron_barrier_eV": 0.75, "hole_barrier_eV": 0.82, "hse06_band_gap_eV": 1.57, "interface_energy_J_per_m2": -0.07, "interface_energy_with_no_reservoir_J_per_m2": 0.76, "values_are": "means over the cells", "cells_without_a_result": 0, "barrier_standard_error_eV": 0.2, "barrier_standard_error_is": "from the difference between a cell's two interfaces", "chemical_potentials_against_the_elements_eV": {"Al": -0.27, "Sb": -0.27, "La": -1.31, "Sn": -0.44}, "cells": [{"contact_face": "(100)", "contact_strains_percent": [1.8, 1.8], "area_angstrom2": 95.5, "formula": "Al35La18Sb41Sn35", "electron_barrier_eV": 0.75, "hole_barrier_eV": 0.82, "interface_energy_J_per_m2": -0.07, "rough_electron_barriers_at_the_semiconductors_upper_and_lower_faces_from_the_field_in_its_middle_eV": [0.94, 0.55], "k_mesh": [4, 4, 1], "largest_force_eV_per_angstrom": 0.097, "relaxation_settled": true, "thickest_mixed_layer_angstrom": 2.4, "contact_atoms": 53, "contact_atoms_over_3.6_angstrom_from_the_semiconductors": 36, "structure_from_the_learned_potential": {"lattice_angstrom": [[4.37, 8.74, 0.0], [-8.74, 4.37, 0.0], [-3.28, 1.094, 39.679]], "species": ["Sn", "Sn", "Sn", "Sn", "Sn", "Sn", "Sn", "Sn", "Sb", "Sn", "La", "La", "La", "La", "La", "Sb", "Sb", "Sb", "Sb", "Sb", "Al", "Al", "Al", "Al", "Al", "Sb", "Sb", "Sb", "Sb", "Sb", "Al", "Al", "Al", "Al", "Al", "Sb", "Sb", "Sb", "Sb", "Sb", "Al", "Al", "Al", "Al", "Al", "Sb", "Sb", "Sb", "Sb", "Sb", "Al", "Al", "Al", "Al", "Al", "Sb", "Sb", "Sb", "Sb", "Sb", "Al", "Al", "Al", "Al", "Al", "Sb", "Sb", "Sb", "Sb", "Sb", "Al", "Al", "Al", "Al", "Al", "Sb", "Sb", "Sb", "Sb", "Sb", "Al", "Al", "Al", "Al", "Al", "Sb", "Sb", "Sb", "Sb", "Sb", "La", "Sn", "La", "La", "La", "La", "Sn", "Sn", "Sn", "Sn", "Sn", "Sn", "Sn", "Sn", "Sn", "La", "La", "La", "La", "Sn", "Sn", "Sn", "Sn", "Sn", "Sn", "Sn", "Sn", "Sn", "Sn", "Sn", "Sn", "La", "La", "La", "La", "Sn", "Sn", "Sn", "Sn"], "cartesian_positions_angstrom": [[-2.058, 6.455, -14.058], [-6.675, 6.66, -14.065], [2.12, 6.503, -14.036], [-2.121, 2.23, -14.044], [-4.412, 4.315, -14.036], [-4.326, 8.802, -14.034], [0.036, 8.764, -13.98], [4.338, 8.718, -13.985], [-2.181, 10.925, -13.701], [0.001, 4.374, -13.593], [-4.369, 6.563, -11.53], [-4.385, 10.916, -11.347], [-4.351, 2.206, -11.347], [-0.006, 6.597, -11.29], [0.012, 2.154, -11.295], [-2.2, 4.399, -10.157], [-6.537, 8.722, -10.154], [-6.527, 4.384, -10.142], [-2.21, 8.738, -10.139], [2.188, 8.745, -10.127], [0.003, 4.369, -8.499], [-4.377, 8.711, -8.48], [-8.714, 4.362, -8.471], [-4.356, 4.398, -8.482], [-0.016, 8.748, -8.471], [-4.37, 2.2, -6.964], [-4.37, 6.554, -6.937], [-4.369, 10.91, -6.964], [-0.0, 2.188, -6.965], [0.002, 6.551, -6.966], [2.185, 6.555, -5.408], [-2.185, 2.185, -5.408], [-2.185, 6.555, -5.408], [-2.185, 10.925, -5.408], [-6.555, 6.555, -5.408], [2.185, 8.74, -3.863], [-2.185, 4.37, -3.863], [-2.185, 8.74, -3.863], [-6.555, 4.37, -3.863], [2.185, 4.37, -3.863], [-4.37, 8.74, -2.318], [0.0, 0.0, -2.318], [0.0, 4.37, -2.318], [0.0, 8.74, -2.318], [-4.37, 4.37, -2.318], [-4.37, 10.925, -0.772], [0.0, 2.185, -0.772], [0.0, 6.555, -0.772], [-4.37, 2.185, -0.772], [-4.37, 6.555, -0.772], [-2.185, 6.555, 0.772], [-2.185, 10.925, 0.772], [-6.555, 6.555, 0.772], [2.185, 6.555, 0.772], [-2.185, 2.185, 0.772], [-2.185, 8.74, 2.318], [-6.555, 4.37, 2.318], [2.185, 4.37, 2.318], [2.185, 8.74, 2.318], [-2.185, 4.37, 2.318], [0.0, 4.37, 3.863], [0.0, 8.74, 3.863], [-4.37, 4.37, 3.863], [-4.37, 8.74, 3.863], [-4.37, 13.11, 3.863], [0.0, 6.555, 5.408], [-4.37, 2.185, 5.408], [-4.37, 6.555, 5.408], [-4.37, 10.925, 5.408], [0.0, 2.185, 5.408], [-6.571, 6.6, 6.947], [2.163, 6.552, 6.922], [-2.186, 2.184, 7.0], [-2.165, 6.555, 6.922], [-2.171, 10.878, 6.948], [-6.551, 4.368, 8.434], [2.104, 4.416, 8.508], [-2.103, 8.69, 8.506], [2.137, 8.677, 8.523], [-2.133, 4.431, 8.524], [-4.37, 8.738, 9.881], [-4.369, 12.892, 9.949], [-4.367, 4.589, 9.954], [0.019, 8.669, 10.188], [-0.02, 4.437, 10.193], [-0.129, 1.97, 11.456], [-4.238, 2.392, 11.451], [-3.95, 10.74, 11.557], [-4.792, 6.738, 11.561], [-0.002, 6.556, 12.031], [-6.554, 4.368, 12.831], [-2.186, 2.19, 13.608], [-1.144, 9.399, 13.738], [1.135, 3.705, 13.749], [2.825, 7.597, 13.793], [-2.834, 5.524, 13.805], [-4.375, 8.749, 14.031], [-4.558, 3.301, 15.714], [0.186, 1.061, 15.718], [-3.226, 11.172, 15.774], [-5.516, 6.306, 15.775], [0.964, 8.69, 16.183], [-0.969, 4.413, 16.189], [-2.12, 7.55, 16.229], [2.11, 5.578, 16.227], [-1.178, 9.945, 18.319], [3.367, 7.75, 18.344], [-3.374, 5.367, 18.347], [1.186, 3.172, 18.325], [-6.554, 4.376, 18.434], [-2.178, 2.192, 18.339], [-4.366, 8.745, 18.352], [-0.006, 6.557, 18.49], [-4.313, 3.207, 20.698], [-0.027, 1.184, 20.703], [-2.256, 7.697, 20.648], [2.227, 5.389, 20.661], [-3.253, 10.944, 20.677], [1.036, 8.747, 20.63], [-5.487, 6.543, 20.72], [-1.028, 4.34, 20.667], [-1.104, 9.818, 22.986], [3.252, 7.648, 22.844], [-3.243, 5.458, 22.878], [1.099, 3.287, 23.091], [-6.55, 4.367, 23.008], [-2.194, 2.164, 23.019], [-4.359, 8.758, 23.029], [0.001, 6.563, 23.0]]}, "structure_relaxed_in_r2scan": {"lattice_angstrom": [[4.37, 8.74, 0.0], [-8.74, 4.37, 0.0], [-3.254, 1.087, 39.777]], "species": ["Sn", "Sn", "Sn", "Sn", "Sn", "Sn", "Sn", "Sn", "Sb", "Sn", "La", "La", "La", "La", "La", "Sb", "Sb", "Sb", "Sb", "Sb", "Al", "Al", "Al", "Al", "Al", "Sb", "Sb", "Sb", "Sb", "Sb", "Al", "Al", "Al", "Al", "Al", "Sb", "Sb", "Sb", "Sb", "Sb", "Al", "Al", "Al", "Al", "Al", "Sb", "Sb", "Sb", "Sb", "Sb", "Al", "Al", "Al", "Al", "Al", "Sb", "Sb", "Sb", "Sb", "Sb", "Al", "Al", "Al", "Al", "Al", "Sb", "Sb", "Sb", "Sb", "Sb", "Al", "Al", "Al", "Al", "Al", "Sb", "Sb", "Sb", "Sb", "Sb", "Al", "Al", "Al", "Al", "Al", "Sb", "Sb", "Sb", "Sb", "Sb", "La", "Sn", "La", "La", "La", "La", "Sn", "Sn", "Sn", "Sn", "Sn", "Sn", "Sn", "Sn", "Sn", "La", "La", "La", "La", "Sn", "Sn", "Sn", "Sn", "Sn", "Sn", "Sn", "Sn", "Sn", "Sn", "Sn", "Sn", "La", "La", "La", "La", "Sn", "Sn", "Sn", "Sn"], "cartesian_positions_angstrom": [[-2.038, 6.453, -14.093], [-6.7, 6.649, -14.076], [2.13, 6.502, -14.042], [-2.127, 2.24, -14.073], [-4.414, 4.293, -14.062], [-4.303, 8.83, -14.055], [0.034, 8.767, -14.003], [4.346, 8.705, -13.979], [-2.189, 10.935, -13.696], [-0.001, 4.368, -13.586], [-4.371, 6.559, -11.64], [-4.392, 10.903, -11.376], [-4.349, 2.209, -11.388], [-0.008, 6.598, -11.325], [0.017, 2.134, -11.339], [-2.204, 4.396, -10.138], [-6.537, 8.71, -10.138], [-6.526, 4.374, -10.126], [-2.209, 8.734, -10.126], [2.187, 8.742, -10.094], [-0.001, 4.37, -8.502], [-4.38, 8.713, -8.482], [-8.714, 4.366, -8.47], [-4.357, 4.394, -8.481], [-0.023, 8.75, -8.469], [-4.371, 2.198, -6.949], [-4.37, 6.554, -6.928], [-4.368, 10.913, -6.953], [-0.0, 2.19, -6.954], [0.0, 6.551, -6.956], [2.185, 6.555, -5.408], [-2.185, 2.185, -5.408], [-2.185, 6.555, -5.408], [-2.185, 10.925, -5.408], [-6.555, 6.555, -5.408], [2.185, 8.74, -3.863], [-2.185, 4.37, -3.863], [-2.185, 8.74, -3.863], [-6.555, 4.37, -3.863], [2.185, 4.37, -3.863], [-4.37, 8.74, -2.318], [0.0, 0.0, -2.318], [0.0, 4.37, -2.318], [0.0, 8.74, -2.318], [-4.37, 4.37, -2.318], [-4.37, 10.925, -0.772], [0.0, 2.185, -0.772], [0.0, 6.555, -0.772], [-4.37, 2.185, -0.772], [-4.37, 6.555, -0.772], [-2.185, 6.555, 0.772], [-2.185, 10.925, 0.772], [-6.555, 6.555, 0.772], [2.185, 6.555, 0.772], [-2.185, 2.185, 0.772], [-2.185, 8.74, 2.318], [-6.555, 4.37, 2.318], [2.185, 4.37, 2.318], [2.185, 8.74, 2.318], [-2.185, 4.37, 2.318], [0.0, 4.37, 3.863], [0.0, 8.74, 3.863], [-4.37, 4.37, 3.863], [-4.37, 8.74, 3.863], [-4.37, 13.11, 3.863], [0.0, 6.555, 5.408], [-4.37, 2.185, 5.408], [-4.37, 6.555, 5.408], [-4.37, 10.925, 5.408], [0.0, 2.185, 5.408], [-6.567, 6.602, 6.939], [2.167, 6.55, 6.932], [-2.185, 2.184, 6.997], [-2.168, 6.56, 6.932], [-2.174, 10.877, 6.938], [-6.556, 4.369, 8.366], [2.122, 4.41, 8.505], [-2.125, 8.699, 8.504], [2.132, 8.688, 8.508], [-2.135, 4.421, 8.507], [-4.372, 8.736, 9.924], [-4.352, 12.916, 9.902], [-4.39, 4.566, 9.903], [0.013, 8.67, 10.175], [-0.018, 4.44, 10.173], [-0.1, 1.981, 11.428], [-4.273, 2.392, 11.432], [-3.979, 10.787, 11.53], [-4.758, 6.689, 11.535], [-0.002, 6.554, 11.985], [-6.561, 4.374, 12.81], [-2.186, 2.187, 13.556], [-1.193, 9.403, 13.72], [1.179, 3.701, 13.737], [2.823, 7.599, 13.79], [-2.826, 5.513, 13.809], [-4.376, 8.738, 14.172], [-4.56, 3.288, 15.731], [0.203, 1.08, 15.691], [-3.234, 11.175, 15.826], [-5.511, 6.296, 15.828], [0.933, 8.682, 16.137], [-0.933, 4.434, 16.163], [-2.045, 7.53, 16.214], [2.061, 5.588, 16.221], [-1.141, 9.972, 18.358], [3.373, 7.804, 18.3], [-3.371, 5.372, 18.35], [1.148, 3.11, 18.341], [-6.549, 4.354, 18.44], [-2.186, 2.206, 18.389], [-4.388, 8.756, 18.404], [0.003, 6.554, 18.508], [-4.334, 3.28, 20.747], [-0.012, 1.122, 20.768], [-2.239, 7.688, 20.706], [2.199, 5.409, 20.686], [-3.313, 10.905, 20.684], [1.097, 8.782, 20.645], [-5.474, 6.585, 20.757], [-1.094, 4.275, 20.693], [-1.058, 9.836, 23.089], [3.221, 7.621, 22.953], [-3.229, 5.466, 23.039], [1.088, 3.298, 23.191], [-6.553, 4.361, 23.056], [-2.182, 2.159, 23.1], [-4.348, 8.765, 23.106], [-0.018, 6.558, 23.074]]}}], "notes_on_the_results": {"notes": ["in cell 1 the two interfaces together are rich in the semiconductor's anions, as the search could choose among a face's endings and add atoms; a real contact with fewer to draw on could have another barrier", "in its cell the two crystals have mixed, so the interface isn't abrupt: the barrier there is that of the mixed layer found, and not of the contact's own crystal and face, and the interface energy includes the heat of that reaction, as far as this thin cell and short search let it go", "the search could add or remove atoms at the chemical potentials given, as if from a reservoir, and the interface energy includes what that gained; had the two crystals been their only source, with pure elements left over, the same cells would give 0.76 J/m², or less if those elements reacted in turn"]}, "run_times": ["structure search with the learned potential PET-MAD (129 atoms): 477 s on 16 vCPUs (Intel Xeon).", "r²SCAN relaxation in our DFT code (129 atoms): 150 s on 16 vCPUs (AMD EPYC).", "r²SCAN single point in our DFT code (129 atoms): 354 s on 60 vCPUs (AMD EPYC)."]}